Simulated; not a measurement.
{"formula": "TiTa14W", "space_group": "Cmmm", "property": "electric field gradients and quadrupole couplings", "method": {"name": "r²SCAN", "program": "dft", "known_error": "In our tests on 74 crystals, none a known magnet or with a U, 83 quadrupole couplings lay typically 10% from the measured ones, but small ones can be far off, and in four salts with nearly degenerate d orbitals Fe's Mössbauer splittings were mostly 1.6 to 3 times too large."}, "notes": ["The gradients are for atoms at rest. Vzz is the tensor's principal value of largest size. A coupling is the size of eQVzz/h, for the isotope's tabulated quadrupole moment Q (Stone, IAEA, INDC(NDS)-0833, 2021). A site's number counts its element's sites in the structure's order.", "Spin–orbit coupling is left out, which can move the gradients at and beside Ta and W. In our tests it moved some heavy elements' by next to nothing, and Bi's in Bi₂Se₃ by over half.", "The gradients are those of the magnetic state, whose order, uneven filling of the orbitals or slight distortion can give a site a gradient or an asymmetry that the structure's symmetry forbids. Where it makes a site's atoms differ, the largest is given. An NQR line leaves out the hyperfine field of that order, which would split it."], "caution": "Some of these results are doubtful; see the notes after them.", "values": {"sites": {"Ti": {"Vzz_1e21_V_per_m2": -0.44, "asymmetry": 0.05, "Vzz_axis": "along b", "isotope": "49Ti", "quadrupole_coupling_size_MHz": 2.61, "highest_NQR_line_MHz": 0.558}, "Ta1": {"Vzz_1e21_V_per_m2": -2.4, "asymmetry": 0.72, "isotope": "181Ta", "quadrupole_coupling_size_MHz": 184, "highest_NQR_line_MHz": 37.3}, "Ta2": {"Vzz_1e21_V_per_m2": 4.6, "asymmetry": 0.0, "isotope": "181Ta", "quadrupole_coupling_size_MHz": 352, "highest_NQR_line_MHz": 75.5}, "Ta3": {"Vzz_1e21_V_per_m2": 9.07, "asymmetry": 0.87, "isotope": "181Ta", "quadrupole_coupling_size_MHz": 695, "highest_NQR_line_MHz": 137}, "Ta4": {"Vzz_1e21_V_per_m2": 3.51, "asymmetry": 0.68, "isotope": "181Ta", "quadrupole_coupling_size_MHz": 269, "highest_NQR_line_MHz": 54.8}, "Ta5": {"Vzz_1e21_V_per_m2": 2.03, "asymmetry": 0.04, "isotope": "181Ta", "quadrupole_coupling_size_MHz": 156, "highest_NQR_line_MHz": 33.4}, "Ta6": {"Vzz_1e21_V_per_m2": 6.73, "asymmetry": 0.75, "isotope": "181Ta", "quadrupole_coupling_size_MHz": 516, "highest_NQR_line_MHz": 104}, "W": {"Vzz_1e21_V_per_m2": null}}}, "structure": {"cell": {"a": 6.597, "b": 9.304, "c": 9.292}, "sites": [["Ti", "2a", 0, 0, 0], ["Ta", "2c", 0.5, 0, 0.5], ["Ta", "2d", 0, 0, 0.5], ["Ta", "4e", 0.25, 0.25, 0], ["Ta", "4f", 0.25, 0.25, 0.5], ["Ta", "8n", 0, 0.2456, 0.2494], ["Ta", "8o", 0.2559, 0, 0.2445], ["W", "2b", 0.5, 0, 0]], "relaxed_in": "r²SCAN", "starting_structure": "a calculated one from the Alexandria database"}, "ground_state": {"method": "r²SCAN", "program": "dft", "energy_above_hull_meV_per_atom": 21, "magnetic_order": "ferromagnetic", "kind_of_order_is_decided_in_this_method": false}, "notes_on_the_results": {"notes": ["In 10²¹ V/m², Vzz comes out as +0.78 (asymmetry 0.16) at W. That isn't given as a value, since it changes much with the k-points.", "At Ti, a coarser mesh of k-points changes the gradient by 16%.", "At Ta1, Ta2, Ta3, Ta4, Ta5 and Ta6, a coarser mesh of k-points may change the gradient by up to a quarter, or by 0.04 × 10²¹ V/m² where it is small.", "Where the asymmetry is near 1, Vzz's sign and axis say little.", "The remaining notes are on the crystal's structure and ground state.", "The magnetic order is undecided, since the lowest states are too close to rank with confidence. DFT often gives a metal weak moments that the real one lacks, so this one's may not be real."]}, "run_times": {"this_property": ["r²SCAN single point with electric field gradients, 2 runs (16 atoms, spin-polarised): 71 s (360 k-points) and 2.4 min (847 k-points) on 16 vCPUs (AMD EPYC)."]}}